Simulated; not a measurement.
{"formula": "NiRh4Al3", "space_group": "P4/mmm", "property": "orbital make-up of the electronic states", "method": {"name": "r²SCAN, with Löwdin's projections of the states", "program": "our DFT code", "known_error": "In our tests on 61 crystals, our DFT code and VASP agreed within 0.05 eV on a centre and 1 point on a share nine times in ten, but another choice of orbitals often changes a share by 10 to 60% of itself, and typically moves a centre by 0.1 eV, or by 0.3 for an early metal's d and 0.7 for a metal's p."}, "notes": ["Our DFT code projects the states on free atoms' orbitals, made orthogonal by Löwdin's method, and our own script averages over energy, so counts and shares are approximate.", "A shell's centre is the mean energy of the middle 80% of its filled states, over all its element's atoms, and its marks are the means around their 10% and 90% points. Its count includes its share of the bonds, so a formally empty shell has one too.", "Energies are from the Fermi level, and states are counted down to −12 eV, or −17 for Al 3p. A shell may have gaps between its marks, so its centre is a mean and needn't be a level. Weight in a distant band can pull a mark far out, and the centre too.", "Densities of states are of both spins, and are converged to about 5%, except beside narrow peaks and in dips. Those at the Fermi level are averaged over about 0.1 eV, so beside a steep edge they take in its tail.", "The rest of the states lies in shells that aren't named, such as most elements' outer s, or in no orbital, as between the atoms. Most metals' empty p shells aren't projected on, so their neighbours' counts and shares take in part of that weight.", "The remaining notes are on the crystal's structure and ground state.", "r²SCAN can give a metal moments that are too large, or that the real one lacks, and can choose the wrong order."], "caution": "The crystal's structure or ground state is in some doubt; see the notes after the results.", "values": {"filled_shells": {"Ni 3d": {"electrons_per_atom": 8.6, "centre_eV": -2.46, "lower_mark_eV": -4.5, "upper_mark_eV": -0.8}, "Rh 4d": {"electrons_per_atom": 8.5, "centre_eV": -3.05, "lower_mark_eV": -5.4, "upper_mark_eV": -1.2}, "Al 3p": {"electrons_per_atom": 2.1, "centre_eV": -4.33, "lower_mark_eV": -7.5, "upper_mark_eV": -1.4}}, "states_at_the_fermi_level_per_eV_per_atom": 0.23, "mean_states_per_eV_per_atom_in_ranges_from_the_fermi_level": {"−1.5 to 0 eV": 0.69, "−0.3 to 0 eV": 0.31, "0 to 0.3 eV": 0.43, "0 to 1.5 eV": 0.42}, "shares_at_the_fermi_level_percent": {"Rh 4d": 57, "Ni 3d": 25, "Al 3p": 12, "the rest": 7}, "states_at_the_fermi_level_per_eV_per_atom_of_its_element": {"Ni 3d": 0.46, "Rh 4d": 0.26, "Al 3p": 0.075}}, "structure": {"cell": {"a": 4.194, "c": 5.929}, "sites": [["Ni", "1a", 0, 0, 0], ["Rh", "4i", 0, 0.5, 0.2517], ["Al", "1b", 0, 0, 0.5], ["Al", "1c", 0.5, 0.5, 0], ["Al", "1d", 0.5, 0.5, 0.5]], "relaxed_in": "r²SCAN", "starting_structure": "a calculated one from the Alexandria database"}, "ground_state": {"method": "r²SCAN", "program": "our DFT code", "energy_above_hull_meV_per_atom": 5, "magnetic_order": "ferromagnetic", "kind_of_order_is_decided_in_this_method": false}, "notes_on_the_results": {"notes": ["Within 1.5 eV of the Fermi level the density of states, per eV and atom and averaged over about 0.1 eV, is highest (1.20) at the lower end of that range. Within 1.5 eV of the Fermi level it is lowest (0.23) at the Fermi level.", "The remaining notes are on the crystal's structure and ground state.", "The magnetic order is undecided, since an order that lay near or below parallel spins in rougher runs has no final run on this structure."]}, "run_times": {"this_property": ["Our DFT code, r²SCAN single point with density of states (16 atoms, 432 k-points, 19×19×19 k-mesh for the density of states, spin-polarised): 8.2 min on 16 vCPUs (Intel Xeon)."]}}